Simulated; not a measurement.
{"formula": "NbWMo", "space_group": "I4mm", "property": "Bader charges", "method": {"name": "r²SCAN, with Bader's analysis of the density", "program": "our DFT code", "known_error": "In our tests on over 100 crystals, our DFT code's and VASP's mean charges of an element differed by 0.01 e in the median, and by about 0.3 e at most, in perchlorates, where our DFT code's match a calculation with all the electrons."}, "notes": ["A Bader charge is not an oxidation state: in a salt it's usually smaller, and in an alloy it also counts how the atoms share the space.", "Our own script averages the atoms' charges, and gives any maximum of the density on a bond between two like atoms of a non-metal or metalloid to those atoms.", "Electrons between the atoms, as in an electride, count as an atom's unless the density has a maximum there.", "The values leave out spin–orbit coupling."], "structure": {"cell": {"a": 3.196, "c": 9.654}, "sites": [["Nb", "2a", 0, 0, 0], ["W", "2a", 0, 0, 0.328], ["Mo", "2a", 0, 0, 0.6692]], "relaxed_in": "r²SCAN", "starting_structure": "a calculated one from the Alexandria database"}, "values": {"mean_charges_e": {"Nb": 0.68, "W": -0.44, "Mo": -0.24}, "mean_basin_volumes_Å3": {"Nb": 14.5, "W": 18.3, "Mo": 16.6}}, "ground_state": {"method": "r²SCAN", "program": "our DFT code", "energy_above_hull_meV_per_atom": 14, "magnetic_order": "none"}, "run_times": {"this_property": ["Our DFT code, r²SCAN single point with Bader charges (3 atoms, 4,608 k-points): 16 s on 4 vCPUs (AMD EPYC)."]}}